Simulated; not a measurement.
{"formula": "Cu4Au3Ga2", "space_group": "C2/m", "property": "plasma frequency and Fermi velocity", "method": {"name": "r²SCAN", "program": "The DFT code and BoltzTraP2 26.3.1", "known_error": "In our tests on 28 metals, its plasma frequencies missed the measured ones by 13% in the median and were mostly too high, most of all in the magnets Fe and FeSn, at 1.7 and 2.6 times the measured."}, "notes": ["BoltzTraP2 interpolated the bands from 3473 irreducible k-points. The sums over the Fermi surface are at 300 K, without spin–orbit coupling. The plasma frequency is Drude's, unscreened. All electrons are taken to have one mean free path λ, which isn't calculated. Correlations that make electrons heavier are left out."], "structure": {"cell": {"a": 11.646, "b": 3.61, "c": 6.598, "beta": 110.27}, "sites": [["Cu", "4i", 0.108, 0, 0.6895], ["Cu", "4i", 0.3291, 0, 0.007], ["Au", "2a", 0, 0, 0], ["Au", "4i", 0.4224, 0, 0.6338], ["Ga", "4i", 0.2289, 0, 0.2883]], "relaxed_in": "r²SCAN", "starting_structure": "a calculated one from the Alexandria database"}, "values": {"plasma_frequency_eV": 6.69, "rms_fermi_velocity_1e5_m_per_s": 9.68, "resistivity_times_mean_free_path_1e-16_ohm_m2": 11.1, "lowest_plasma_frequency_eV": 6.17, "highest_plasma_frequency_eV": 7.25, "resistivity_times_mean_free_path_along_best_axis_1e-16_ohm_m2": 9.93, "resistivity_times_mean_free_path_along_worst_axis_1e-16_ohm_m2": 12.7}, "ground_state": {"method": "r²SCAN", "program": "dft", "energy_above_hull_meV_per_atom": 39, "magnetic_order": "none"}, "notes_on_the_results": {"notes": ["The plasma frequency is 7.25 eV at 9° from a, 6.62 along b and 6.17 at 9° from the normal to the ab plane, with a root mean square of 6.69. On their own k-mesh, these sums have 0.26 states per eV and atom at the Fermi level.", "The resistivity times λ is 9.93 × 10⁻¹⁶ Ω m² at 6° from a, 11.1 along b and 12.7 at 6° from the normal to the ab plane, with a harmonic mean of 11.1."]}, "run_times": {"this_property": ["r²SCAN single point with band energies, 11 runs (9 atoms, 392 k-points): from 11 s (bands at 162 k-points) to 25 s (bands at 868 k-points) on 16 vCPUs (AMD EPYC), summing to 3.1 min.", "BoltzTraP2, band interpolation and Boltzmann transport, 3 runs (9 atoms, 5 bands): from 14 s (162 irreducible k-points) to 19 s (437 irreducible k-points) on 4 vCPUs (AMD EPYC), summing to 49 s.", "BoltzTraP2, band interpolation and Boltzmann transport (9 atoms, 5 bands, 3,473 irreducible k-points): 32 s on 32 vCPUs (AMD EPYC).", "Together these used 70 vCPU-minutes."]}}